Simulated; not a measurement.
{"material": "amorphous SiO₂/largely crystalline HfO₂ with an oxide layer of 50% Ge and 50% Ho", "family": "dipole layers between amorphous silica and largely crystalline hafnia", "design": {"dopant": "Ho", "codopant": "Ge", "share": 50}, "added_cations_1e14_per_cm2": {"Ge": 3.63, "Ho": 3.63}, "method": "Learned potentials made this structure. NEP89 quenched the two films, and PET-MAD relaxed them, and then, with every mass set to 25 u, melted the middle of the stack at 5000 K, held it at 3200 K for 4.5 ps, cooled it to 1400 K in 9 ps and then to 100 K, and relaxed it. r²SCAN in our DFT code at 500 eV (PAW, Γ point, dipole correction) then relaxed it for up to 12 steps, towards 0.12 eV/Å. Atoms tagged 0 stayed where the potentials put them, and those tagged 2 moved as one body. The undoped stacks' and crystalline oxides' values were calculated beforehand in our DFT code, with the same PAW files. A threshold shift is the vacuum step of a blank, which is the same stack with a layer of HfO₂, less this stack's. The learned potential is poor for open 4f shells, so it melted Y in place of Ho, and only the DFT relaxation tells the two apart. There Ho is trivalent, with its 4f electrons held in the core, so their levels are left out of the gap.", "check_against_measurements": "This method missed its check: for six elements, differences between mean shifts were 0.32 V off, where 0.25 was allowed and predicting no change gives 0.44. That supports a large change's direction, and not its size. The other quantities are unchecked. No measured shift was compared for Ge. No measured shift was compared for Ho.", "limits": "There is no silicon channel, gate metal or fixed charge, and the layer was put at the interface by hand. The potentials have no explicit long-range electrostatics. PET-MAD's energies favour large dipoles more than r²SCAN's do, so it probably exaggerates differences between layers. The slab's free faces can set its gap. The melt's height is fixed by an assumed volume for each oxide, which the added thickness mostly repeats.", "note": "This is one small glass. Its step scatters from glass to glass by 0.6 to 1.2 V, depending on the layer, so only the mean of many is a prediction. A state's shares are as our DFT code divides it among the atoms, and another division would give other shares.", "caution": "Some of these results are doubtful; see the notes after them.", "zero_of_the_shifts": "The blank only adds HfO₂ to HfO₂, which should shift nothing, yet its vacuum step lies 0.26 ± 0.05 V from that of the stack with no layer, for an unknown cause. So the zero of these shifts is unsure by about that much, and those from the blank were mostly more negative than the measured ones. This layer's mean shift is negative from the blank and positive from the stack with no layer, so the calculation doesn't show which way it moves a threshold.", "threshold_shift_of_all_cells_V": {"mean": -0.225, "standard_error": 0.069, "cells": 126, "mean_from_the_stack_with_no_layer": 0.033}, "r2SCAN": {"vacuum_step_hafnia_less_silica_eV": -1.284, "slab_gap_eV": 4.22, "highest_filled_state_shares": {"Si": 0.0, "O": 0.93, "Hf": 0.04, "Ge": 0.0, "Ho": 0.02}, "lowest_empty_state_shares": {"Si": 0.0, "O": 0.42, "Hf": 0.53, "Ge": 0.04, "Ho": 0.0}, "threshold_shift_V": -0.633, "largest_force_left_eV_per_angstrom": 0.168, "dopants": {"Ge": {"effective_coordination_number": 4.41, "oxygen_bond_angstrom": 1.792, "share_of_its_oxygens_on_Si": 0.18, "share_of_its_oxygens_on_Hf": 0.65}, "Ho": {"effective_coordination_number": 5.34, "oxygen_bond_angstrom": 2.278, "share_of_its_oxygens_on_Si": 0.32, "share_of_its_oxygens_on_Hf": 0.53}}, "Si_O_Si_bridges": 44, "oxygens_on_one_Si": 8, "O_O_bonds": 0}, "structure_from_the_learned_potentials": {"cell_angstrom": [10.5, 10.5, 29.0], "elements": "Si Si O O Si O Si O O O O O Si O O O Si O O O O Si O O Si O O O O O Si O O O O O O Si O O Si O O O Si O O O O O O Si O Si O O O Si O Si Si O Si Si Si Si Si O Si O Si O O O O Hf O Hf O O Hf O O Hf Hf Hf O Hf Hf O Hf O O O O O O O O Hf Hf O O O Hf Hf O Hf O O O O O Hf O O Hf Hf O O O Hf O O O O O Hf O O O Hf Hf O O O O Hf Hf Hf O O O O O Ge O Ge O O Ho Ho O Ge O O O Ho O O O Ho O O Ge O", "tags": "1110110010101001010011110011100110001110111001110010000001111010000001102221222211111211211112222121222122122211211222111121112111222122112121211111111111111111111111", "positions_angstrom": [[1.151, 7.507, 12.417], [0.186, 4.766, 11.432], [9.171, 7.614, 10.154], [8.092, 8.083, 7.788], [0.244, 2.905, 9.108], [10.263, 8.326, 12.409], [3.524, 4.917, 7.813], [3.116, 3.634, 6.869], [3.948, 9.429, 11.149], [4.098, 6.416, 5.322], [5.428, 4.936, 13.518], [0.769, 2.7, 5.892], [2.362, 8.71, 15.116], [2.774, 8.664, 6.292], [2.64, 6.227, 7.454], [7.644, 1.193, 9.646], [5.498, 5.743, 5.954], [0.456, 4.373, 9.84], [1.29, 6.825, 5.366], [4.812, 10.078, 5.886], [4.137, 7.786, 9.428], [5.269, 5.31, 11.938], [0.946, 5.91, 12.27], [2.842, 2.255, 10.845], [6.309, 0.128, 6.08], [5.06, 5.32, 7.46], [7.734, 7.824, 12.7], [4.218, 6.568, 11.822], [3.452, 4.361, 9.317], [6.863, 2.955, 7.523], [2.055, 2.389, 6.849], [5.118, 2.139, 9.304], [2.02, 7.923, 13.696], [10.346, 6.828, 7.707], [1.585, 2.335, 8.407], [8.13, 5.674, 8.801], [1.478, 1.003, 12.681], [7.061, 0.035, 10.626], [6.042, 9.618, 9.75], [6.619, 6.899, 5.898], [1.325, 2.066, 11.522], [0.16, 1.838, 10.354], [7.6, 3.478, 10.615], [3.594, 10.123, 8.321], [2.75, 7.057, 6.061], [9.135, 5.253, 11.439], [6.569, 5.804, 11.084], [8.386, 9.817, 11.196], [6.418, 1.572, 5.32], [9.166, 7.465, 5.466], [6.322, 0.771, 11.849], [3.431, 10.082, 6.714], [10.021, 4.987, 5.955], [7.791, 7.989, 6.18], [2.642, 0.963, 6.35], [6.151, 4.342, 5.346], [6.517, 0.387, 7.665], [3.571, 7.766, 10.967], [0.934, 8.637, 15.982], [4.463, 9.395, 9.521], [4.066, 3.094, 10.146], [9.66, 3.036, 7.876], [7.848, 5.028, 10.381], [9.029, 7.041, 8.627], [10.364, 6.546, 6.096], [6.956, 3.012, 5.89], [6.589, 1.735, 8.55], [8.534, 3.008, 5.493], [9.867, 3.431, 6.301], [0.704, 3.435, 12.238], [8.861, 8.327, 11.609], [7.341, 9.453, 5.627], [5.99, 7.422, 23.673], [8.382, 9.171, 21.666], [3.182, 0.421, 23.621], [5.628, 3.887, 18.023], [5.661, 2.172, 21.862], [9.799, 0.418, 22.151], [5.989, 0.422, 23.674], [3.133, 9.173, 21.664], [8.048, 5.941, 16.198], [4.338, 3.853, 19.915], [3.422, 2.556, 14.225], [3.041, 2.133, 19.493], [0.426, 3.86, 18.261], [7.134, 9.171, 23.251], [0.224, 3.455, 16.202], [8.148, 2.335, 19.483], [4.548, 7.422, 22.147], [1.286, 8.893, 18.621], [2.961, 9.272, 19.607], [6.955, 0.624, 19.618], [9.408, 7.434, 16.279], [5.661, 5.671, 21.861], [3.132, 2.173, 21.664], [0.74, 0.418, 23.677], [3.132, 5.675, 21.664], [5.151, 3.956, 16.102], [8.43, 3.923, 23.625], [8.072, 5.738, 19.542], [1.886, 5.669, 23.252], [5.99, 3.923, 23.675], [0.41, 9.17, 21.864], [2.719, 10.274, 14.77], [7.135, 5.671, 23.252], [1.885, 2.17, 23.252], [4.317, 5.583, 18.005], [7.134, 2.171, 23.252], [0.74, 3.92, 23.68], [3.181, 3.922, 23.62], [7.096, 7.482, 19.699], [3.818, 7.438, 19.925], [8.382, 2.173, 21.667], [0.105, 7.348, 18.014], [3.465, 7.888, 15.926], [3.182, 7.422, 23.623], [9.798, 7.419, 22.152], [4.549, 3.923, 22.147], [4.101, 9.613, 17.999], [9.579, 3.948, 19.968], [6.976, 4.003, 19.712], [3.088, 5.524, 19.512], [0.41, 5.67, 21.865], [9.388, 9.359, 17.844], [9.669, 2.148, 18.149], [9.646, 7.379, 19.813], [0.409, 2.17, 21.867], [8.934, 2.608, 15.994], [1.706, 2.053, 17.927], [9.517, 0.367, 19.986], [0.742, 7.42, 23.676], [1.887, 9.168, 23.251], [9.798, 3.919, 22.152], [1.814, 0.508, 19.89], [8.431, 7.422, 23.626], [8.431, 0.42, 23.624], [7.346, 2.699, 17.523], [8.015, 9.237, 19.457], [4.549, 0.423, 22.149], [0.375, 0.441, 18.433], [5.66, 9.172, 21.861], [4.35, 0.368, 20.088], [8.382, 5.674, 21.667], [1.853, 3.824, 19.704], [8.183, 4.291, 15.221], [4.913, 3.483, 14.479], [4.766, 1.896, 18.174], [9.736, 9.317, 15.986], [6.004, 2.21, 13.945], [6.829, 5.709, 17.729], [1.36, 1.672, 14.75], [7.701, 2.398, 12.609], [10.394, 0.522, 16.214], [5.455, 0.248, 18.574], [9.376, 5.471, 17.879], [1.98, 7.806, 11.055], [8.457, 9.581, 14.823], [4.463, 0.535, 13.277], [4.798, 3.854, 11.371], [5.685, 9.491, 14.041], [9.192, 1.963, 14.154], [5.1, 7.608, 17.231], [1.433, 5.878, 18.295], [6.547, 9.428, 17.94], [7.114, 8.574, 14.21], [6.744, 7.324, 15.432]]}, "structure_after_r2SCAN": {"cell_angstrom": [10.5, 10.5, 29.0], "elements": "Si Si O O Si O Si O O O O O Si O O O Si O O O O Si O O Si O O O O O Si O O O O O O Si O O Si O O O Si O O O O O O Si O Si O O O Si O Si Si O Si Si Si Si Si O Si O Si O O O O Hf O Hf O O Hf O O Hf Hf Hf O Hf Hf O Hf O O O O O O O O Hf Hf O O O Hf Hf O Hf O O O O O Hf O O Hf Hf O O O Hf O O O O O Hf O O O Hf Hf O O O O Hf Hf Hf O O O O O Ge O Ge O O Ho Ho O Ge O O O Ho O O O Ho O O Ge O", "tags": "1110110010101001010011110011100110001110111001110010000001111010000001102221222211111211211112222121222122122211211222111121112111222122112121211111111111111111111111", "positions_angstrom": [[1.025, 7.406, 12.251], [0.028, 4.572, 11.42], [9.269, 7.489, 10.169], [8.092, 8.083, 7.788], [0.242, 2.894, 9.096], [10.262, 8.421, 12.356], [3.524, 4.917, 7.813], [3.116, 3.634, 6.869], [3.803, 9.228, 11.002], [4.098, 6.416, 5.322], [5.399, 4.91, 13.323], [0.769, 2.7, 5.892], [2.426, 8.544, 14.819], [2.774, 8.664, 6.292], [2.64, 6.227, 7.454], [7.607, 1.014, 9.644], [5.498, 5.743, 5.954], [0.425, 4.361, 9.825], [1.29, 6.825, 5.366], [4.812, 10.078, 5.886], [3.994, 7.647, 9.245], [5.211, 5.218, 11.751], [0.453, 5.893, 12.237], [2.844, 2.132, 10.75], [6.309, 0.128, 6.08], [5.06, 5.32, 7.46], [7.793, 7.531, 12.591], [4.108, 6.403, 11.601], [3.442, 4.332, 9.304], [6.863, 2.955, 7.523], [2.055, 2.389, 6.849], [5.027, 2.032, 9.164], [2.087, 7.778, 13.385], [10.346, 6.828, 7.707], [1.585, 2.335, 8.407], [8.13, 5.674, 8.801], [1.566, 0.863, 12.577], [6.922, -0.222, 10.454], [5.993, 9.302, 9.562], [6.619, 6.899, 5.898], [1.349, 1.977, 11.483], [0.132, 1.826, 10.336], [7.216, 3.335, 9.976], [3.594, 10.123, 8.321], [2.75, 7.057, 6.061], [8.883, 4.573, 11.348], [6.523, 5.677, 10.922], [8.21, 9.632, 11.155], [6.418, 1.572, 5.32], [9.166, 7.465, 5.466], [6.031, 0.562, 11.517], [3.431, 10.082, 6.714], [10.021, 4.987, 5.955], [7.791, 7.989, 6.18], [2.642, 0.963, 6.35], [6.151, 4.342, 5.346], [6.517, 0.387, 7.665], [3.405, 7.579, 10.772], [0.924, 8.565, 15.585], [4.392, 9.225, 9.418], [4.036, 2.991, 10.041], [9.66, 3.036, 7.876], [7.698, 4.829, 10.15], [9.029, 7.041, 8.627], [10.364, 6.546, 6.096], [6.956, 3.012, 5.89], [6.589, 1.735, 8.55], [8.534, 3.008, 5.493], [9.867, 3.431, 6.301], [0.829, 3.381, 12.196], [8.856, 8.226, 11.57], [7.341, 9.453, 5.627], [6.024, 7.273, 23.002], [8.416, 9.022, 20.995], [3.217, 0.272, 22.95], [5.704, 3.722, 17.525], [5.695, 2.022, 21.191], [9.833, 0.269, 21.48], [6.024, 0.273, 23.003], [3.167, 9.023, 20.993], [8.043, 5.791, 15.563], [4.348, 3.67, 19.286], [3.43, 2.453, 13.865], [3.098, 1.919, 18.748], [0.373, 3.819, 17.56], [7.168, 9.022, 22.58], [0.234, 3.247, 15.573], [8.24, 2.133, 18.846], [4.582, 7.272, 21.476], [1.279, 8.703, 18.12], [3.003, 9.114, 18.951], [7.004, 0.464, 18.997], [9.404, 7.307, 15.539], [5.695, 5.522, 21.19], [3.166, 2.023, 20.993], [0.775, 0.269, 23.006], [3.166, 5.526, 20.994], [5.169, 3.76, 15.676], [8.465, 3.773, 22.954], [8.121, 5.58, 18.896], [1.92, 5.519, 22.581], [6.024, 3.773, 23.004], [0.445, 9.021, 21.193], [2.85, 10.088, 14.544], [7.169, 5.522, 22.581], [1.92, 2.02, 22.581], [4.397, 5.407, 17.454], [7.169, 2.021, 22.581], [0.774, 3.77, 23.009], [3.215, 3.772, 22.949], [7.073, 7.305, 19.027], [3.884, 7.289, 19.232], [8.416, 2.023, 20.996], [0.136, 7.24, 17.31], [3.397, 7.606, 15.655], [3.216, 7.273, 22.952], [9.832, 7.27, 21.481], [4.583, 3.773, 21.476], [4.155, 9.488, 17.368], [9.633, 3.878, 19.294], [7.064, 3.806, 19.147], [3.096, 5.359, 18.851], [0.444, 5.52, 21.194], [9.402, 9.178, 17.225], [9.847, 2.003, 17.614], [9.629, 7.236, 19.14], [0.444, 2.021, 21.196], [8.9, 2.393, 15.298], [1.919, 1.603, 17.046], [9.547, 0.192, 19.341], [0.776, 7.27, 23.006], [1.921, 9.019, 22.58], [9.832, 3.77, 21.482], [1.845, 0.378, 19.246], [8.465, 7.272, 22.955], [8.465, 0.271, 22.953], [7.462, 2.495, 16.93], [8.044, 9.049, 18.834], [4.584, 0.274, 21.478], [0.42, 0.235, 17.791], [5.694, 9.023, 21.19], [4.393, 0.216, 19.435], [8.416, 5.524, 20.996], [1.904, 3.584, 18.826], [8.211, 4.143, 14.623], [4.93, 3.341, 14.062], [4.865, 1.725, 17.536], [9.666, 9.194, 15.376], [5.967, 2.062, 13.507], [6.911, 5.478, 17.149], [1.63, 1.544, 14.728], [7.497, 2.24, 12.009], [10.285, 0.406, 15.586], [5.524, 0.091, 17.935], [9.435, 5.37, 17.18], [1.809, 7.51, 10.832], [8.226, 9.557, 14.458], [4.297, 0.397, 12.928], [4.813, 3.704, 11.274], [5.506, 9.266, 13.594], [8.919, 1.78, 13.485], [5.154, 7.426, 16.843], [1.456, 5.776, 17.664], [6.602, 9.268, 17.321], [6.957, 8.452, 13.893], [6.624, 7.187, 15.083]]}, "notes_on_the_results": {"known_limit": "Where our DFT code holds a lanthanide's 4f shell in the core, it uses pslibrary's PAW files with an added f projector. That projector was set by agreement with VASP, so a repeat in VASP isn't wholly independent. "}, "run_times": ["melt and quench of 2 cells with the learned potential PET-MAD, 64 runs (166 atoms): 2,345 to 5,804 s each on 4 vCPUs (AMD EPYC, Intel Xeon).", "r²SCAN relaxation in our DFT code, 127 runs (166 atoms): 104 to 1,293 s each on 16 vCPUs (AMD EPYC, Intel Xeon).", "HSE06 single point in our DFT code, 4 runs (166 atoms): 643 to 992 s each on 16 vCPUs (AMD EPYC)."]}